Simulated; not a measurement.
{"formula": "CaCu2In3", "space_group": "Cmcm", "property": "relaxed structure and formation energy", "method": {"name": "r²SCAN", "program": "dft", "known_error": "On alloys and other crystals with few anions or none in our tests, it missed measured formation enthalpies by 0.05 eV per atom and volumes by 1.5% on average. Its competing phases and elements may have used any of our builds. Put on one zero, their energies agreed within 0.13 meV per atom in nine of ten, but about one magnetic run in fifty ended in another state."}, "notes": ["The hull is built from a list of measured and predicted phases of these elements, in the same method. Most of those were relaxed by a learned potential and then loosely by DFT, which in a few left the potential's cell as it was.", "In our tests the cohesive energies of 22 transition metals missed by 0.4 eV per atom on average, and a compound carries its elements' errors in proportion.", "The states at the Fermi level are averaged over about 0.1 eV.", "A label such as In1 counts that element's sites, in the structure's order.", "The formation energy is relative to fcc Ca, fcc Cu and tetragonal In.", "Our list of phases has no other structure of this formula, so none was compared."], "values": {"formation_energy_eV_per_atom": -0.213, "energy_above_hull_meV_per_atom": 105, "cohesive_energy_eV_per_atom": 3.06, "band_gap_eV": 0.0, "states_at_fermi_level_per_eV_per_atom": 0.21, "unenhanced_sommerfeld_coefficient_mJ_per_K2_per_mol_of_atoms": 0.49, "density_g_per_cm3": 6.64, "volume_Å3_per_atom": 21.33, "magnetic_order": "none", "dimensions_of_bonding": 3, "is_polar": false, "nearest_neighbours_Å": {"Cu–In": 2.6, "Ca–In": 3.39}, "neighbours": {"Ca": "11 In at 3.39 to 3.89 Å, 4 Cu at 3.52 Å and 2 Ca at 3.89 Å", "Cu": "6 In (2 at 2.60, 2 at 2.74 and 2 at 2.86 Å), 2 Cu at 2.72 Å and 2 Ca at 3.52 Å", "In1": "4 Cu at 2.74 Å, 4 In (2 at 2.83 and 2 at 2.84 Å) and 3 Ca (1 at 3.49 and 2 at 3.80 Å)", "In2": "4 Cu (2 at 2.60 and 2 at 2.86 Å), 3 In (1 at 2.83 and 2 at 3.10 Å) and 4 Ca (2 at 3.39, 1 at 3.52 and 1 at 3.89 Å) [1 more In at 3.88 Å]"}, "lowest_mixture_of_other_formulas": [{"formula": "CaIn2", "space_group": "P6_3/mmc", "share_of_atoms": 0.5, "formation_energy_eV_per_atom": -0.594, "structure_is_from": "the Materials Project"}, {"formula": "Cu7In3", "space_group": "P-1", "share_of_atoms": 0.351, "formation_energy_eV_per_atom": -0.038, "structure_is_from": "the Materials Project"}, {"formula": "Cu10In7", "space_group": "C2/m", "share_of_atoms": 0.149, "formation_energy_eV_per_atom": -0.051, "structure_is_from": "the Materials Project"}], "energy_above_that_mixture_meV_per_atom": 105}, "structure": {"cell": {"a": 10.558, "b": 8.924, "c": 5.433}, "sites": [["Ca", "4c", 0, 0.1557, 0.25], ["Cu", "8e", 0.2779, 0, 0], ["In", "4c", 0, 0.5464, 0.25], ["In", "8g", 0.1835, 0.7783, 0.25]], "relaxed_in": "r²SCAN", "before_relaxation": {"source": "a guess, made by putting other elements into a known structure and scaling its cell", "space_group": "Cmcm", "cell": {"a": 11.334, "b": 8.489, "c": 5.422}, "sites": [["Ca", "4c", 0, 0.1514, 0.25], ["Cu", "8e", 0.3014, 0, 0], ["In", "4c", 0, 0.5728, 0.25], ["In", "8g", 0.2008, 0.7718, 0.25]]}}, "notes_on_the_results": {"notes": ["DFT reaches this structure both by itself and after a learned potential has taken the relaxation's first steps. No distortion of lower symmetry was looked for, except any that an order of spins or orbitals brings, so the crystal may be unstable against one.", "No lower state came from starting with parallel spins.", "Its electrons could fill whole bands, but these overlap the next by at least 1.58 eV."]}, "run_times": {"relaxation_and_ground_state": ["The learned potential PET-MAD, first guess at the structure, which DFT may not use (12 atoms): 12 s on 4 vCPUs (AMD EPYC).", "r²SCAN single point, 5 runs (12 atoms): from 11 s (120 k-points, light settings) to 20 s (48 k-points, spin-polarised) on 4 vCPUs (AMD EPYC), summing to 86 s.", "r²SCAN single point (12 atoms, 360 k-points): 10 s on 16 vCPUs (AMD EPYC).", "r²SCAN relaxation, 2 runs (12 atoms): 12 s (75 k-points, 6 steps) and 23 s (180 k-points, 7 steps) on 16 vCPUs (AMD EPYC).", "r²SCAN relaxation (12 atoms, 54 k-points, 3 steps): 16 s on 4 vCPUs (AMD EPYC).", "r²SCAN single point with band energies (12 atoms, 180 k-points, bands at 144 k-points): 11 s on 16 vCPUs (AMD EPYC).", "Together these used 23 vCPU-minutes."]}}